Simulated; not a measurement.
{"step": "CH3CH2CH2C* → CH3CH2CHC* + H*", "face": "NiAl(110)", "about": "Part of a network of reactions for the thermal atomic layer deposition of NiAl on itself. The slab was cut from the crystal at rev-vdW-DF2's lattice (a = 2.881 Å), and is 6.2 Å thick, with its lowest 50% of atoms held and Al and Ni outermost. In rev-vdW-DF2 it had the lowest surface energy of 8 endings of 5 low-index faces that aren't polar, each in its smallest cell, at chemical potentials midway between those of the film's equilibria with its two neighbouring solids. In rev-vdW-DF2's tests of this slab with Cl, CO and an adatom, a finer k-mesh than the energies' moved an energy of adsorption by up to 0.02 eV (1.2%), a wider cell (where the site was the same) by 0.01 eV (1.1%), and more held layers by 0.04 eV (2.9%), where the percentages are of those energies' mean size.", "method": "Plane-wave PAW DFT in our DFT code. rev-vdW-DF2 made the structures and vibrations, from starts that learned potentials proposed, and r²SCAN+rVV10, optB88-vdW and RPBE are single points on those structures. optB88-vdW is close kin to rev-vdW-DF2, so their agreement shows little, and RPBE has no dispersion, so it binds large fragments too weakly. A star marks what is adsorbed. Each fragment is alone in its cell on a clean face, where a film that grows is crowded and rough. Energies are electronic, with no zero-point energy unless they say so. The slab is Al32Ni32, with its lowest 32 atoms held, in a cell of 0.94 nm² by 25 Å, with a dipole correction. Its k-mesh is 2×2 shifted for structures and 3×3 for energies, which are extrapolated from a Gaussian smearing of 0.2 eV. Each energy had a search for lower electronic states. rev-vdW-DF2's also tested for a magnet, and the other methods have spin only where it found one. Wavenumbers are with the slab held still, so by the reduced mass the stretch of a bond to one of its atoms is too low, by up to about half where that atom is much the lighter. Reactants and products are each at their lowest found, and apart, from runs that aren't among those timed here. Atoms count as bonded within 1.22 times the sum of their covalent radii plus 0.1 Å, and hollows of different stacking aren't told apart.", "search": "The learned potential PET-MAD began 18 scans and 40 guesses with the bonds half made, and refined the lowest, which it also tried at 24 other places. Another learned potential climbed from 32 copies of the lowest tops. DFT tried 3 of the lowest paths, and a lower one may exist. Moves between sites and conformers are taken to be faster than the step. One calculator jumped between all these structures, which is the likely cause of any warning on its trajectory's energy.", "known_errors": ["Against 15 barriers of small molecules on Ru, Rh, Ir and NiAl, derived from measurements (three are those of functionals that match molecular beams, one of them RPBE), the mean absolute error was 0.41 eV (46% of the mean size) in rev-vdW-DF2, 0.50 (55%) in r²SCAN+rVV10, 0.35 (39%) in optB88-vdW and 0.16 (18%) in RPBE. On average rev-vdW-DF2 put the 7 from the gas 0.56 eV (77%) too low, the 5 splittings on the surface 0.29 eV (31%) too low and the 3 recombinations 0.28 eV (22%) too high. In rev-vdW-DF2, 29 differences between them of over 0.2 eV (0.87 on average) were 58% off, and 86% had the right sign. So rev-vdW-DF2 missed our pass mark (0.2 eV and 25%, with differences under 50% off and 85% right in sign). RPBE met it. Trends between faces are barely tested. No measured case had a halogen, a precursor or a large ligand, or was on Mo or a silicide.", "A random 162 steps were searched again on PET-MAD alone, about three times as hard and from another seed. In rev-vdW-DF2 its top was over 0.1 eV lower (about 14% of a typical barrier) in 24, and that much higher in 11. Only 10 of the lower ones were converged saddles that lead to the products, and those were at most 0.5 eV lower.", "As a test of the program alone, VASP made r²SCAN+rVV10 single points on the same structures for 1099 steps of smaller fragments without spin. Its barriers differed from our DFT code's by a mean 0.004 eV (0.6% of their mean size), and by at most 0.03."], "outcome": "The top is a saddle that was converged on DFT's forces, with a negative curvature along its mode. DFT relaxations from its two sides gave the structures before and after it. Those could stop at 0.05 eV/Å, so either may be a shelf and no true minimum.", "top_above_the_reactants_eV": {"rev-vdW-DF2": 0.73, "r²SCAN+rVV10": 0.66, "optB88-vdW": 0.82, "RPBE": 0.93, "range": "0.27 eV, 34% of their mean size (0.16 eV without RPBE)"}, "reaction_energy_eV": {"rev-vdW-DF2": 0.13, "r²SCAN+rVV10": 0.01, "optB88-vdW": 0.21, "RPBE": 0.34, "range": "0.33 eV, 191% of their mean size (0.20 eV without RPBE)", "signs": "too near zero to tell"}, "rates": {"about": "By transition-state theory, at kT/h over the highest in free energy of the top and the two sides, with no tunnelling, diffusion or count of equivalent paths. Where two fragments meet, a constant is per site, and is to be multiplied by both coverages. The adsorbate's atoms vibrate harmonically on a rigid slab, with imaginary modes and those under 50 cm⁻¹ raised to that, which understates the entropy of what is loosely bound.", "°C": [200, 300, 400], "forward": {"rev-vdW-DF2_zero_point_change_to_the_top_eV": -0.16, "rev-vdW-DF2_prefactor_over_the_top_at_300_°C_per_s": "6.5e+12", "log10_rate_constant_per_s": {"rev-vdW-DF2": [6.6, 7.8, 8.6], "r²SCAN+rVV10": [7.4, 8.4, 9.2], "optB88-vdW": [5.7, 7.0, 8.0], "RPBE": [4.5, 6.1, 7.1], "range": [2.9, 2.3, 2.1], "range_without_RPBE": [1.7, 1.4, 1.2]}}, "backward": {"rev-vdW-DF2_zero_point_change_to_the_top_eV": 0.0, "rev-vdW-DF2_prefactor_over_the_top_at_300_°C_per_s": "8.0e+12", "log10_rate_constant_per_s": {"rev-vdW-DF2": [6.5, 7.6, 8.5], "r²SCAN+rVV10": [6.0, 7.2, 8.1], "optB88-vdW": [6.4, 7.6, 8.4], "RPBE": [6.6, 7.7, 8.5], "range": [0.6, 0.5, 0.4], "range_without_RPBE": [0.5, 0.4, 0.4]}}}, "in_rev-vdW-DF2": {"apart": {"CH3CH2CH2C*": "C to 2 Al and 2 Ni", "CH3CH2CHC*": "C to 2 Al and 2 Ni; C to 1 Ni", "H*": "H to 1 Al and 2 Ni"}, "along_the_path": {"before": {"eV_against_the_top_on_the_structures_mesh": -0.75, "parting_C2–H4_Å": 1.11, "bonded": "C to 2 Al and 2 Ni"}, "top": {"eV_against_the_top_on_the_structures_mesh": 0.0, "parting_C2–H4_Å": 1.65, "bonded": "C to 2 Al and 2 Ni; C to 1 Ni; H to 1 Ni"}, "after": {"eV_against_the_top_on_the_structures_mesh": -0.59, "parting_C2–H4_Å": 2.73, "bonded": "C to 2 Al and 2 Ni; C to 1 Ni; H to 1 Al and 2 Ni"}}, "at_the_top": {"bonds_to_the_slab_Å": {"C1–Ni(s)": [1.92, 1.97], "C1–Al(s)": [2.16, 2.17], "C2–Ni(s)": [2.18], "H4–Ni(s)": [1.53]}, "own_bonds_Å": {"C1–C2": 1.44, "C2–C5": 1.52, "C5–C8": 1.53}, "bader_charge_e": -1.35, "bader_charges_e": {"C1": -1.29, "C2": -0.06, "C5": 0.05, "C8": 0.03}, "work_function_eV": {"clean": 4.89, "with_it": 4.23}, "d_band_centre_of_the_bonded_atoms_when_clean_eV": -1.53, "largest_move_of_a_slab_atom_Å": 0.41, "wavenumbers_cm-1": "874i 50 76 122 200 223 241 311 332 487 522 566 762 865 970 1015 1058 1080 1201 1235 1277 1340 1366 1404 1445 1447 1795 2886 2917 2929 2938 2995 3016", "structure_Å": "C1 0.00 0.00 0.88; C2 -0.55 -0.67 2.03; H3 -1.42 -0.21 2.52; H4 -1.52 -1.87 1.44; C5 0.29 -1.47 3.01; H6 0.78 -0.73 3.67; H7 1.11 -1.98 2.47; C8 -0.50 -2.47 3.84; H9 -0.94 -3.26 3.20; H10 0.14 -2.96 4.58; H11 -1.33 -1.98 4.38; Al(s) -1.58 1.19 -0.02; Al(s) 1.64 -1.09 0.00; Ni(s) 1.00 1.42 0.06; Ni(s) -1.02 -1.46 0.05"}}, "run_times": ["a search for a fragment's poses with the learned potential PET-MAD (75 atoms): 379 s on 16 vCPUs (AMD EPYC).", "a search for a step's saddles with the learned potential PET-MAD (75 atoms): 433 s on 16 vCPUs (AMD EPYC).", "rev-vdW-DF2 search for a saddle and its ends in our DFT code, with the learned potential PET-MAD choosing the steps (75 atoms): 578 s on 16 vCPUs (AMD EPYC).", "rev-vdW-DF2 relaxation of a slab in our DFT code (64 atoms): 23 s on 16 vCPUs (AMD EPYC).", "rev-vdW-DF2 single point on a slab in our DFT code, with a search for lower electronic states, 3 runs (64 to 75 atoms): 12 to 214 s each on 16 vCPUs (AMD EPYC).", "r²SCAN+rVV10 single point on a slab in our DFT code, with a search for lower electronic states, 2 runs (64 to 75 atoms): 68 to 121 s each on 16 vCPUs (AMD EPYC).", "optB88-vdW single point on a slab in our DFT code, with a search for lower electronic states, 2 runs (64 to 75 atoms): 25 to 41 s each on 16 vCPUs (AMD EPYC).", "RPBE single point on a slab in our DFT code, with a search for lower electronic states, 2 runs (64 to 75 atoms): 17 to 72 s each on 16 vCPUs (AMD EPYC, Intel Xeon).", "searches for saddles and their ends with a learned potential, and not DFT (75 atoms): 23 s on one shared H100.", "rev-vdW-DF2 force constants of an adsorbate by finite differences in our DFT code, 2 runs (75 atoms): 404 to 536 s each on 16 vCPUs (AMD EPYC)."]}